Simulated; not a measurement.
{"formula": "Cs6Ni5F16", "space_group": "Cmce", "property": "effective masses", "method": {"name": "r²SCAN+U without spin–orbit coupling or phonons, as the bare bands' conductivity masses, averaged over each edge's carriers at 300 K", "program": "The DFT code and BoltzTraP2 26.3.1"}, "notes": ["A carrier's mass is the harmonic mean over directions.", "The distance to the next band is the least at one k-point, among the states within 0.1 eV of the edge.", "The moments are held in their order, which a real crystal may have lost at 300 K. Another order, even of nearly the same energy, can halve or double a heavy mass.", "Values are capped at 50 mₑ. A heavier mass is only rough, and the interpolation's noise can make it far too light.", "These masses can depend strongly on the U, and with the same U two codes differed by a quarter in one of our tests. Real carriers in such a crystal may hop as small polarons, which are left out.", "Coordinates of k are in the reciprocal axes of the conventional cell.", "The remaining notes are on the crystal's structure and ground state.", "In our tests on five chlorides and bromides, the gap in r²SCAN with a U was up to 1.5 eV too narrow. We have tested no fluoride, whose gap may be several eV too narrow.", "r²SCAN+U can choose the wrong magnetic order, or give one to a crystal that really has none."], "caution": "Some of these results are doubtful; see the notes after them.", "values": {"electron_mass_mₑ": "over 50", "electron_masses_by_direction_mₑ": {"along a": 45, "along b": "over 50", "along c": "over 50"}, "electron_density_of_states_mass_mₑ": 19, "effective_density_of_conduction_states_at_300_K_per_cm3": 2.1e+21, "conduction_bottom_at": "zone-boundary point k = (0, 1, 0)", "distance_to_the_next_conduction_band_of_its_spin_eV": 0.01, "hole_mass_mₑ": "over 50", "hole_masses_by_direction_mₑ": {"along a": 23, "along b": "over 50", "along c": "over 50"}, "hole_density_of_states_mass_mₑ": 15, "effective_density_of_valence_states_at_300_K_per_cm3": 1.4e+21, "valence_top_at": "Γ", "distance_to_the_next_valence_band_of_its_spin_eV": 0.0}, "structure": {"cell": {"a": 6.186, "b": 14.548, "c": 21.438}, "sites": [["Cs", "8f", 0, 0.0753, 0.322], ["Cs", "8f", 0, 0.1273, 0.8366], ["Cs", "8f", 0, 0.1473, 0.5202], ["Ni", "4a", 0, 0, 0], ["Ni", "8f", 0, 0.1206, 0.0915], ["Ni", "8f", 0, 0.2379, 0.1886], ["F", "8e", 0.25, 0.2339, 0.25], ["F", "8f", 0, 0.0955, 0.1832], ["F", "8f", 0, 0.129, 0.6843], ["F", "8f", 0, 0.139, 0.998], ["F", "16g", 0.2121, 0.2184, 0.1146], ["F", "16g", 0.2147, 0.0204, 0.0687]], "relaxed_in": "r²SCAN+U (U = 2.4 eV on Ni)", "starting_structure": "a calculated one from the Materials Cloud three-dimensional crystals database, as copied in the data set Massive Atomic Diversity"}, "ground_state": {"method": "r²SCAN+U", "program": "dft", "energy_above_hull_meV_per_atom": 3, "magnetic_order": "antiferromagnetic"}, "notes_on_the_results": {"notes": ["Electrons, whose edge lies at the zone-boundary point k = (0, 1, 0): 45.2 mₑ along a, 67 along b and over 11000 along c, with a harmonic mean of 81. Their density-of-states mass, with all bands and valleys, is 18.8 mₑ. At the edge's own wavevector, the next band of its spin lies 0.07 eV higher. Among the states within 0.1 eV of the edge, that vertical distance falls to about 0.01 eV.", "Holes, whose edge lies at Γ: 23.1 mₑ along a, 150 along b and 15000 along c, with a harmonic mean of 60. Their density-of-states mass, with all bands and valleys, is 14.8 mₑ. At the edge's own wavevector, the next band of its spin lies 0.01 eV lower. Among the states within 0.1 eV of the edge, that vertical distance falls to zero.", "HSE06 puts the conduction bottom at zone-boundary point k = (0.5, 0.5, 0.5), so the electrons' masses may differ from these.", "A check of the slopes at some points suggests that the interpolation makes the electrons about 9% too heavy."], "on_the_method": {"known_error": "We have no test on magnets or on bands as narrow as its electrons' and holes', whose masses depend strongly on the functional and the U, and whose real carriers often hop as small polarons."}}, "run_times": {"this_property": ["r²SCAN+U single point with band energies, 6 runs (54 atoms, 40 k-points, spin-polarised): from 73 s (bands at 20 k-points) to 5.7 min (bands at 160 k-points) on 16 vCPUs, summing to 22 min.", "BoltzTraP2, band interpolation and Boltzmann transport (54 atoms, 56 bands, 35 irreducible k-points): 6 s on 4 vCPUs (AMD EPYC).", "Together these used 6.0 vCPU-hours."]}}